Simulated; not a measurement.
{"formula": "ZrSnO4", "space_group": "I4_1/a", "property": "Seebeck coefficient against doping and temperature", "of": {"carriers": "holes"}, "method": {"name": "Boltzmann equation at a constant relaxation time, on HSE06's bands with spin–orbit coupling, as our own script fitted them to its levels and r²SCAN's", "program": "The DFT code and BoltzTraP2 26.3.1", "known_error": "In our only tests with gaps over 1 eV in r²SCAN, on three oxides and TiCoSb, whose gaps reach 2.2 eV, it fell short of all 14 measured coefficients, typically by a third."}, "notes": ["BoltzTraP2 interpolated the bands from 187 k-points that symmetry leaves distinct, and misses further points near the edges by about 2 meV.", "Each mass is that of one parabolic band with as many holes and the same conductivity or Seebeck coefficient.", "The values without an axis are for grains of all orientations side by side.", "While one sign of carrier conducts, the coefficient depends on how the relaxation time changes with energy, and not on its length. The second set of values has scattering in proportion to the density of states, which in doped crystals missed measurements by more, nearly always falling short, and sometimes had the wrong sign.", "Doping only moves the Fermi level in the static crystal's bands, which is crude at 10²¹ per cm³. Phonon drag and polarons are left out, and whether the crystal can be so doped or so heated isn't calculated.", "The remaining notes are on the crystal's structure and ground state.", "The gap in r²SCAN is typically 20 to 30% too narrow, by our tests."], "caution": "Some of these results are doubtful; see the notes after them.", "values": {"net_doping_per_cm3": [1e+18, 1e+19, 1e+20, 1e+21], "seebeck_coefficient_microvolt_per_K": {"300 K": [701, 504, 313, 160], "600 K": [850, 652, 455, 268], "900 K": [906, 708, 510, 315]}, "seebeck_coefficient_with_scattering_by_density_of_states_microvolt_per_K": {"300 K": [579, 381, 192, 49], "600 K": [731, 533, 337, 160], "900 K": [830, 631, 434, 249]}, "seebeck_coefficient_by_axis_microvolt_per_K": {"a": {"300 K": [738, 540, 346, 176], "600 K": [866, 667, 470, 279], "900 K": [922, 724, 525, 330]}, "c": {"300 K": [679, 481, 292, 145], "600 K": [836, 638, 442, 257], "900 K": [891, 693, 495, 300]}}, "conductivity_over_relaxation_time_1e18_per_ohm_m_s": {"300 K": [0.01, 0.099, 0.96, 7.7], "600 K": [0.0061, 0.061, 0.6, 5.6], "900 K": [0.0049, 0.049, 0.49, 4.7]}, "conductivity_over_relaxation_time_by_axis_1e18_per_ohm_m_s": {"a": {"300 K": [0.0057, 0.057, 0.57, 5.3], "600 K": [0.0043, 0.043, 0.42, 4.1], "900 K": [0.0037, 0.037, 0.37, 3.6]}, "c": {"300 K": [0.018, 0.18, 1.7, 12], "600 K": [0.0097, 0.097, 0.96, 8.7], "900 K": [0.0073, 0.073, 0.73, 7.0]}}, "fermi_level_below_the_valence_band_top_eV": {"300 K": [-0.14, -0.08, -0.02, 0.06], "600 K": [-0.37, -0.25, -0.13, 0.0], "900 K": [-0.62, -0.44, -0.26, -0.08]}, "conductivity_mass_in_electron_masses": {"300 K": [2.8, 2.8, 2.9, 3.7], "600 K": [4.6, 4.6, 4.7, 5.0], "900 K": [5.8, 5.8, 5.8, 6.0]}, "seebeck_mass_in_electron_masses": {"300 K": [5.0, 5.0, 5.3, 6.7], "600 K": [7.9, 7.9, 8.0, 8.5], "900 K": [8.2, 8.2, 8.2, 8.2]}, "highest_power_factor_over_relaxation_time_1e10_W_per_m_K2_s": {"300 K": 20, "600 K": 40, "900 K": 47}, "doping_at_that_power_factor_per_cm3": {"300 K": 1e+21, "600 K": 1e+21, "900 K": 1e+21}, "seebeck_coefficient_at_that_power_factor_microvolt_per_K": {"300 K": 160, "600 K": 268, "900 K": 315}, "gap_of_these_bands_eV": 4.99}, "structure": {"origin_choice": 2, "cell": {"a": 5.088, "c": 10.625}, "sites": [["Zr", "4a", 0, 0.25, 0.125], ["Sn", "4b", 0, 0.25, 0.625], ["O", "16f", 0.2078, 0.0178, 0.2833]], "relaxed_in": "r²SCAN", "starting_structure": "a calculated one from the Open Quantum Materials Database"}, "ground_state": {"method": "r²SCAN", "program": "dft", "energy_above_hull_meV_per_atom": 82, "magnetic_order": "none"}, "notes_on_the_results": {"notes": ["The bands are r²SCAN's, corrected by a fit to HSE06's own levels at 40 k-points. Near the edges the fit misses a point that is left out of it by about 4 meV, on average.", "The bands have a gap of 4.99 eV, against a gap of 3.96 eV in r²SCAN with spin–orbit coupling.", "Within 0.3 eV of their top, the valence bands have maxima at Γ (one valley), at the zone-boundary point k = (0, 0, 1) (one valley, shared by 2 bands, 0.04 eV lower), at a point near k = (0, 0, 0.24) (2 valleys, 0.15 eV lower) and at a point near k = (0.56, 0.04, 0) (4 valleys, 0.22 eV lower). Here k is in the reciprocal axes of the conventional cell. Valleys with a barrier of under 15 meV between them count as one.", "The highest power factor is sought among the dopings of 10¹⁷ to 10²¹ per cm³ that give the coefficient the carriers' own sign, and leave the Fermi level within 0.5 eV of the gap. At 300, 600 and 900 K it is still rising at one of those limits.", "The remaining notes are on the crystal's structure and ground state.", "Another structure of this formula, one from Alexandria in space group Cmmm, lies 41 meV per atom below the crystal."]}, "run_times": {"this_property": ["r²SCAN+SOC single point with band energies, 5 runs (12 atoms, 75 k-points): from 11 s (bands at 23 k-points) to 29 s (bands at 84 k-points) on 16 vCPUs (Intel Xeon), summing to 91 s.", "Gaussian-process model of a hybrid's correction to the bands, 3 runs: 2 s each on 4 vCPUs (AMD EPYC), summing to 6 s.", "HSE06+SOC single point with band energies, 2 runs (12 atoms, 32 k-points, light settings): 59 s (bands at 14 k-points) and 89 s (bands at 18 k-points) on 16 vCPUs (Intel Xeon).", "BoltzTraP2, band interpolation and Boltzmann transport (12 atoms, 11 bands, 187 irreducible k-points): 8 s on 4 vCPUs (AMD EPYC).", "BoltzTraP2, band interpolation and search for valleys (12 atoms, 11 bands, 187 irreducible k-points): 3 s on 4 vCPUs (AMD EPYC).", "Together these used 65 vCPU-minutes."]}}